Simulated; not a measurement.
{"material": "Sn on GaSb(001)", "family": "semiconductors under one contact", "design": {"semiconductor": "GaSb", "face": "(001)", "contact": "Sn"}, "name": "Sn on GaSb(001)", "semiconductor": "GaSb", "semiconductor_face": "(001)", "contact": "Sn", "contact_structure": "white tin", "contact_space_group": "I4_1/amd", "spin": "none, so any magnetic order is left out", "terminating_element": null, "segregated_element": null, "method": "Periodic cells of alternating semiconductor and contact, each with two interfaces and its own orientation of the contact, which takes the strain. The learned potential PET-MAD chose each cell's endings and arrangement. Our DFT code then relaxed all but the semiconductor's middle in r²SCAN (PAW, 480 eV). A barrier joins r²SCAN's Fermi level to the bulk's HSE06 band edges through the electrostatic potential in that middle, with spin–orbit coupling in the valence edge. It and the interface energy are means of the cell's two interfaces. The interface energy is against the bulk semiconductor and the strained contact, whose strain energy is the learned potential's, at the chemical potentials given, and against the pure element for any added atoms. A relaxation has settled once its forces are under 0.12 eV/Å and the next step promises under 0.03 eV, or once they are under 0.35 eV/Å and two steps have gained under 0.03 eV.", "check_against_measurements": {"summary": "The calculated electron barriers were compared with 84 published values, for cleanly laid metals and a few silicides on 16 semiconductors, and their difference between two semiconductors under one contact was 0.42 eV off (root mean square), or 0.38 eV without two partly finished cases. Diamond, SiC, GaN and ZnO were then set aside, as their barriers had been 0.6 to 1.2 eV off in separate checks of changing the contact, and on the other eleven it was 0.30 eV off, against 0.58 eV for predicting none, with barriers that were 0.16 eV too low on average, and nearly 0.4 eV on ZnS, ZnTe and CdTe. The difference between two contacts on one III–V crystal was worse than predicting none, and so was that between two nitrides or other such compounds on Si or Ge. On Ge, counting a later comparison, six of the seven contacts that were calculated under 0.35 eV measure 0.49 to 0.60. The ordered alloys, InAs, GaSb, AlSb, AlP, BP, BAs, BeTe, CdSe, the polar faces of CdS, compound contacts on any of these but Si and Ge, hole barriers, interface energies and the effect of changing the face are unchecked.", "properties": {"electron barrier": {"bar": "missed, with an error in a change of 0.42 eV, against a bar of 0.40 and 1.50 for predicting no change, once two partly finished cases are counted", "least_change_taken_as_resolved": "0.45 eV"}}, "failed": {"a barrier's change between two contacts on one III–V crystal": "an error in a change of 0.22 eV, against a bar of 0.40 and 0.17 for predicting no change", "a barrier's change between two nitrides or other such compounds on Si or Ge": "an error in a change of 0.36 eV, against a bar of 0.40 and 0.26 for predicting no change"}}, "notes": ["with one cell, the barrier is that of the arrangement found, and another search could give a different one", "every interface is clean and at 0 K; the search lets the outer 3 to 4 Å of each crystal mix, which for a reactive metal can take up most or all of the contact, as that may be only 11 Å thick", "the search is short and can miss the lowest arrangement, and the barriers have no image lowering or band bending", "the k-mesh is shifted to leave out the zone's centre, so states at a band's very edge aren't sampled; a negative barrier means that the Fermi level lies in the band, and its size is rough", "VASP supplied the band edges' small steps from the k-mesh to the true extrema, and the spin–orbit shift"], "caution": "Some of these results are doubtful; see the notes after them.", "electron_barrier_eV": 0.12, "hole_barrier_eV": 0.42, "hse06_band_gap_eV": 0.54, "interface_energy_J_per_m2": 0.14, "values_are": "means over the cells", "cells_without_a_result": 0, "barrier_standard_error_eV": 0.23, "barrier_standard_error_is": "from the difference between a cell's two interfaces", "chemical_potentials_against_the_elements_eV": {"Ga": -0.23, "Sb": -0.23, "Sn": 0.0}, "cells": [{"contact_face": "(100)", "contact_strains_percent": [4.2, -3.8], "area_angstrom2": 37.6, "formula": "Ga17Sb18Sn19", "electron_barrier_eV": 0.12, "hole_barrier_eV": 0.42, "interface_energy_J_per_m2": 0.14, "rough_electron_barriers_at_the_semiconductors_upper_and_lower_faces_from_the_field_in_its_middle_eV": [0.35, -0.11], "k_mesh": [4, 4, 1], "largest_force_eV_per_angstrom": 0.031, "relaxation_settled": true, "thickest_mixed_layer_angstrom": 0.0, "contact_atoms": 19, "contact_atoms_over_3.6_angstrom_from_the_semiconductors": 14, "structure_from_the_learned_potential": {"lattice_angstrom": [[4.336, 4.336, 0.0], [-4.336, 4.336, 0.0], [0.145, 0.079, 43.231]], "species": ["Sn", "Sn", "Sn", "Sn", "Sn", "Sn", "Sn", "Sn", "Sb", "Sb", "Ga", "Ga", "Sb", "Sb", "Ga", "Ga", "Sb", "Sb", "Ga", "Ga", "Sb", "Sb", "Ga", "Ga", "Sb", "Sb", "Ga", "Ga", "Sb", "Sb", "Ga", "Ga", "Sb", "Sb", "Ga", "Ga", "Sb", "Sb", "Ga", "Ga", "Sb", "Sb", "Ga", "Sn", "Sn", "Sn", "Sn", "Sn", "Sn", "Sn", "Sn", "Sn", "Sn", "Sn"], "cartesian_positions_angstrom": [[-0.008, 6.484, -19.644], [-0.036, 2.117, -19.659], [-2.174, 4.338, -19.349], [2.136, 4.275, -19.333], [2.178, 5.057, -16.549], [-2.154, 3.615, -16.556], [0.006, 4.343, -14.908], [4.35, 4.336, -14.91], [-0.081, 6.508, -13.063], [0.076, 2.171, -13.066], [2.167, 6.506, -11.584], [2.165, 2.171, -11.441], [-2.166, 4.307, -9.987], [2.169, 4.37, -9.986], [0.001, 4.338, -8.432], [-4.334, 4.338, -8.432], [0.005, 2.17, -6.91], [-0.003, 6.506, -6.909], [-2.168, 2.168, -5.366], [2.168, 2.168, -5.366], [-2.168, 4.336, -3.833], [2.168, 4.336, -3.833], [0.0, 0.0, -2.3], [0.0, 4.336, -2.3], [0.0, 2.168, -0.766], [0.0, 6.504, -0.766], [-2.168, 2.168, 0.766], [2.168, 2.168, 0.766], [-2.168, 4.336, 2.3], [2.168, 4.336, 2.3], [0.0, 0.0, 3.833], [0.0, 4.336, 3.833], [0.0, 2.168, 5.366], [0.0, 6.504, 5.366], [-2.168, 2.164, 6.901], [2.168, 2.167, 6.894], [2.138, 4.326, 8.441], [-2.138, 4.338, 8.438], [4.338, 4.324, 9.902], [-0.002, 4.326, 10.045], [0.065, 6.573, 11.524], [-0.074, 2.08, 11.517], [2.168, 6.523, 13.185], [2.157, 2.182, 13.273], [1.464, 4.494, 14.741], [-1.421, 4.213, 14.709], [2.063, 4.086, 17.519], [-2.374, 4.125, 17.413], [-0.125, 6.279, 17.851], [-0.153, 1.975, 17.84], [-1.932, 8.923, 20.553], [0.262, 6.775, 20.719], [-1.878, 4.535, 20.394], [0.306, 2.382, 20.701]]}, "structure_relaxed_in_r2scan": {"lattice_angstrom": [[4.336, 4.336, 0.0], [-4.336, 4.336, 0.0], [-0.173, -0.264, 42.715]], "species": ["Sn", "Sn", "Sn", "Sn", "Sn", "Sn", "Sn", "Sn", "Sb", "Sb", "Ga", "Ga", "Sb", "Sb", "Ga", "Ga", "Sb", "Sb", "Ga", "Ga", "Sb", "Sb", "Ga", "Ga", "Sb", "Sb", "Ga", "Ga", "Sb", "Sb", "Ga", "Ga", "Sb", "Sb", "Ga", "Ga", "Sb", "Sb", "Ga", "Ga", "Sb", "Sb", "Ga", "Sn", "Sn", "Sn", "Sn", "Sn", "Sn", "Sn", "Sn", "Sn", "Sn", "Sn"], "cartesian_positions_angstrom": [[-0.111, 6.35, -19.608], [-0.113, 2.122, -19.585], [-2.317, 4.269, -19.351], [2.064, 4.185, -19.273], [2.21, 5.065, -16.518], [-2.166, 3.605, -16.535], [0.014, 4.342, -14.883], [4.362, 4.335, -14.841], [-0.078, 6.494, -13.006], [0.081, 2.182, -13.011], [2.17, 6.505, -11.564], [2.168, 2.17, -11.401], [-2.168, 4.304, -9.955], [2.173, 4.37, -9.954], [0.002, 4.337, -8.425], [-4.334, 4.336, -8.42], [0.006, 2.17, -6.898], [-0.005, 6.504, -6.897], [-2.168, 2.168, -5.366], [2.168, 2.168, -5.366], [-2.168, 4.336, -3.833], [2.168, 4.336, -3.833], [0.0, 0.0, -2.3], [0.0, 4.336, -2.3], [0.0, 2.168, -0.766], [0.0, 6.504, -0.766], [-2.168, 2.168, 0.766], [2.168, 2.168, 0.766], [-2.168, 4.336, 2.3], [2.168, 4.336, 2.3], [0.0, 0.0, 3.833], [0.0, 4.336, 3.833], [0.0, 2.168, 5.366], [0.0, 6.504, 5.366], [-2.17, 2.154, 6.901], [2.165, 2.155, 6.892], [2.116, 4.313, 8.426], [-2.157, 4.324, 8.425], [4.314, 4.302, 9.877], [-0.026, 4.304, 10.036], [0.037, 6.549, 11.49], [-0.124, 2.052, 11.482], [2.123, 6.489, 13.17], [2.114, 2.159, 13.226], [1.367, 4.455, 14.735], [-1.507, 4.19, 14.726], [1.936, 3.925, 17.499], [-2.49, 3.996, 17.424], [-0.216, 6.158, 17.749], [-0.32, 1.797, 17.808], [-1.502, 9.318, 20.488], [0.635, 7.152, 20.486], [-1.423, 4.893, 20.344], [0.741, 2.736, 20.434]]}}], "notes_on_the_results": {"notes": ["at electron barriers under 0.20 eV the Fermi level is inside r²SCAN's own conduction band, whose electrons may hold the barrier up", "the calculated gap is 0.2 to 0.4 eV narrower than the measured one"]}, "run_times": ["structure search with the learned potential PET-MAD (54 atoms): 364 s on 16 vCPUs (AMD EPYC).", "r²SCAN relaxation in our DFT code (54 atoms): 51 s on 16 vCPUs (AMD EPYC).", "r²SCAN single point in our DFT code (54 atoms): 83 s on 16 vCPUs (AMD EPYC)."]}